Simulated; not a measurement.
{"formula": "Ca2RuH6", "space_group": "Fm-3m", "property": "lattice thermal conductivity", "of": {"temperature_K": 600}, "method": {"name": "the phonons' Boltzmann equation with three-phonon, four-phonon and isotope scattering, and wave-like tunnelling between branches, on forces from r²SCAN", "program": "The DFT code, phono3py 4.13 and FourPhonon 1.3, with our own scripts for the force constants", "known_error": "In our tests near 300 K, some in PBEsol, crystals that were too anharmonic for this method or had imaginary modes came out at 0.3 to 4 times the measured value."}, "notes": ["The crystal is taken as perfectly ordered, and any mixing of its elements on one kind of site, as in a solid solution, would usually lower the conductivity, and greatly if their masses differ widely.", "Wavevectors q are in the reciprocal axes of the conventional cell.", "The remaining notes are on the crystal's structure and ground state.", "The gap in r²SCAN is typically 20 to 30% too narrow, by our tests."], "caution": "Some of these results are doubtful; see the notes after them.", "structure": {"cell": {"a": 7.186}, "sites": [["Ca", "8c", 0.25, 0.25, 0.25], ["Ru", "4a", 0, 0, 0], ["H", "24e", 0.237, 0, 0]], "relaxed_in": "r²SCAN", "starting_structure": "a calculated one from the Materials Project"}, "values": {"conductivity_W_per_m_K": null}, "ground_state": {"method": "r²SCAN", "program": "dft", "energy_above_hull_meV_per_atom": 0, "magnetic_order": "none"}, "notes_on_the_results": {"notes": ["The conductivity isn't settled, since the calculation gives its phonons a mean width of 10.1% of their frequencies, which is too wide for the method, whose limit is 8%. That width may be the method's error, since the crystal has stiff bonds, with phonons up to 1852 cm⁻¹, and where such bonds swing, as in a molecular ion, this method can overstate four-phonon scattering. Without four-phonon scattering, whose calculated rates are unsure once they are so high, the mean width would be 0.7%. The fitted force constants give no imaginary phonon.", "The solution itself came to 7.07 W/(m K), as a mean over directions. That and the figures below may be far off, and count as no values. In our tests, crystals that were too anharmonic mostly came out at 0.4 to 0.9 times their measured conductivities, but CuI at 4 times. The force constants were fitted to the forces in 56 randomly displaced supercells, with Born charges found by perturbation theory with r²SCAN.", "The heat capacity is 2.93 MJ/(m³ K). In displacements as large as classical thermal motion's, the cubic forces are 25% of the harmonic ones. The strongest bonds set that figure, which says little of a loosely held atom. Over all the modes, most of which carry little heat, the phonons' widths are on average 10.1% of their frequencies, and would be 0.7% without four-phonon scattering. Four-phonon collisions make 29% of the scattering of those that carry the heat.", "Half of the heat is carried by phonons below 103 cm⁻¹, and nine tenths below 180, in a spectrum that reaches 1852 and whose widest gap runs from 887 to 1549. Half is carried by free paths of over 18 nm, in modes that hold 2.3% of the heat capacity. Half is carried by phonons that are faster than 3.2 km/s, and half by those that live longer than 5.3 ps. These medians follow whichever modes still carry the heat, so more scattering can raise them.", "By frequency, 8% of the heat is carried below 40 cm⁻¹, and from there, in steps of 20 cm⁻¹, the shares are 13, 12, 14, 20, 11, 7, 5 and 5%, with 5% above 200. By branch, counted from the lowest at each wavevector, the first 6 carry 21, 33, 30, 2, 3 and 4%, and the other 21 together 8%.", "These are the 8 modes with the largest shares of the heat on this mesh of 1,331 wavevectors, each with its number of equivalent wavevectors, its frequency, speed and lifetime, and their joint share: branch 3 at q = (2/11, 0, 0), ×6, 52 cm⁻¹, 6.0 km/s, 21 ps, 4.1%; branch 3 at q = (3/11, 1/11, 1/11), ×24, 82 cm⁻¹, 5.5 km/s, 7.5 ps, 3.6%; branch 1 at q = (1/11, 1/11, 1/11), ×8, 28 cm⁻¹, 3.7 km/s, 30 ps, 3.1%; branch 2 at q = (1/11, 1/11, 1/11), ×8, 28 cm⁻¹, 3.7 km/s, 30 ps, 3.1%; branch 2 at q = (3/11, 3/11, 1/11), ×24, 69 cm⁻¹, 3.4 km/s, 17 ps, 2.8%; branch 3 at q = (4/11, 2/11, 0), ×24, 107 cm⁻¹, 4.9 km/s, 7.2 ps, 2.5%; branch 2 at q = (2/11, 2/11, 0), ×12, 46 cm⁻¹, 3.8 km/s, 20 ps, 2.5%; branch 3 at q = (5/11, 3/11, 1/11), ×48, 133 cm⁻¹, 3.9 km/s, 4.3 ps, 1.9%. The modes nearest Γ also stand for the longer waves that the mesh misses, so their shares, and those of the lowest frequencies, depend on the mesh. The four-phonon rates are sampled at random, so the lifetime and share of a mode that is scattered mostly that way can be far off.", "It would be 94% higher without four-phonon scattering, 3% higher with one isotope of each element, and 2% lower by relaxation times, which treat every collision as resisting the flow. The rise without four-phonon scattering is more than those collisions' share suggests, partly since it rests on modes with little other scattering, which are sampled coarsely. Tunnelling between modes gives 7% of it, or 0.48 W/(m K), which is left out of the shares of the heat above. Our own correction for the longest sound waves, which phono3py's mesh samples poorly, gives 7% of the conductivity. In grains of 100 nm, whose walls scatter every phonon, it is 5.66 W/(m K), or 80% as much. That includes 0.48 W/(m K) of tunnelling, which was calculated again with the walls' scattering added to the modes' widths. Of the heat in those grains, tunnelling aside, half is carried below 107 cm⁻¹ and nine tenths below 188, and the lowest three branches carry 80%. Tunnelling isn't calculated again for the mean values without four-phonon scattering and with one isotope of each element, but is held at 0.48 W/(m K).", "By the fitted force constants, the lowest optical mode at Γ is 186 cm⁻¹, with 57% of its kinetic energy on Ca and 42% on Ru; and the lowest mode of the waves that double the cell, at L, is 109 cm⁻¹, moving the atoms mostly across the wavevector, with 73% of its kinetic energy on Ru and 24% on Ca. A mode can be low because its atoms are heavy, so these shares needn't show which atom is held most loosely.", "At 600 K its phonons are strongly damped. Heat then also shifts their frequencies, which is left out, and can change the value by a third or more. The widths and the four-phonon share may be too high, and the conductivity too low, since the crystal has stiff bonds, with phonons up to 1852 cm⁻¹, and where such bonds swing, as in a molecular ion, this method can overstate four-phonon scattering. Hydrogen's zero-point motion is large, and its effect on the force constants is left out. In our test, r²SCAN gave LiH 1.5 times its measured conductivity, and NaH 3 times a pressed pellet's.", "A separate calculation of its harmonic spectrum, by frozen waves, found no imaginary mode at its own wavevectors."]}, "run_times": {"this_property": ["Drawing of randomly displaced supercells: 1 s on 4 vCPUs (Intel Xeon).", "r²SCAN single point, 36 runs: from 10 s (27 atoms, 24 k-points) to 25 s (45 atoms, 12 k-points) on 4 vCPUs (AMD EPYC), summing to 9.7 min.", "r²SCAN single point, 24 runs: from 5 s (45 atoms, 16 k-points) to 14 s (45 atoms, 36 k-points) on 16 vCPUs, summing to 3.5 min.", "r²SCAN DFPT permittivity and Born charges with their ground state (9 atoms, 6×6×6 k-mesh, further k-points of its own for the field's response): 11 s on 4 vCPUs (AMD EPYC).", "phono3py and FourPhonon, phonon Boltzmann transport with three-phonon scattering and randomly sampled four-phonon processes, after a fit of force constants to given forces (9 atoms, 1,331 three-phonon q-points): 54 s on 16 vCPUs (AMD EPYC).", "Together these used 1.8 vCPU-hours."]}}